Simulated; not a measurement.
{"film": "amorphous In–Zn oxide (In:Zn = 1:5)", "atoms_in_a_cell": {"In": 12, "Zn": 60, "O": 78}, "method": "Plane-wave PAW calculations in our DFT code, on periodic amorphous cells of about 72 metal atoms, which a learned potential quenched and r²SCAN relaxed. The other methods are single points there, and the nuclei are at rest. DD-PBE0 has 1/ε∞ of exact exchange, and HISS is a double range-separated hybrid. DD-RSH-CAM has Thomas and Fermi's range here, counting the d shells, which isn't fitted to ε(q) as the published method's is. In the gaps that share is 0.253 and that range 1.29 Å⁻¹, while for ε∞ DD-PBE0's share is 1.11 over r²SCAN's ε∞ of the cell. The structures are from the one k-point (¼, ¼, ¼), and the levels and masses from a 2×2×2 mesh that includes Γ. Permittivities are by perturbation theory, with the field on a shifted 2×2×2 mesh. The middle of the smooth cutoff is at 540 eV, or 510 in the hybrids and 570 in TASK, and the ageing's trials were at 330.", "film's_making": "The film is modelled by 6 cubic, periodic and stoichiometric cells of 150 atoms, with no surface and no hydrogen of their own. A learned potential cooled each from a melt, at 30 K/ps from 1,900 to 700 K, at no pressure. Most compositions were cooled more slowly, but those like this one then tend to crystallise. 2 more of this film's cells were dropped for beginning to crystallise. r²SCAN relaxed the cells to zero pressure, though a cube keeps a shear stress of about 1 GPa, and aged them: it put a vacancy (neutral, and +2) or a proton at each O, or a hydride beside each metal atom, relaxed, undid that and relaxed again, and kept any form that was over 0.04 eV lower with no O–O or metal–metal bond. A wider search can still find lower ones. A sputtered or ALD film isn't made so, and its structure may differ.", "definitions": "The gap is from the highest filled level to the lowest empty one. The former is a localised tail state, so it isn't a Tauc gap. An edge's zero is the electrostatic potential within 0.5 Å of the O nuclei, less the free atom's, as a mean. It depends on the PAW datasets, so only changes between films in one method mean anything. Those aren't band offsets, since the zero moves with O's neighbours, as a core level does. The mass is the mean of three at the conduction band's minimum, with no carriers. The ions' part is harmonic and at fixed strain, and one soft mode can raise it greatly, so a film's is its cells' median. A metal atom is bonded to each O within 2.65 Å for In, 2.4 for Ga and 2.5 for Zn. The number of atoms that a state is spread over is the inverse of the sum of their shares' squares. Bragg strength is the mean of the three largest |⟨exp(ik·r)⟩|², and crystal-like atoms are counted by Steinhardt's q₆, each for the more ordered of the cations and the anions. A cell that passed 0.35 or 25% was dropped.", "known_errors": "In one cell of InGaZnO₄, Γ alone gave gaps within 0.05 eV (1.1%) of this mesh's in r²SCAN, TASK, HSE06, PBE0, DD-RSH-CAM and G₀W₀, and finer meshes raised r²SCAN's ε∞ by 0.4%. G₀W₀'s gap there, at Γ, was 21% wider from HSE06 than from r²SCAN. Before any ageing, eight cells of InGaZnO₄ that were three times as large had mean gaps at Γ 11 ± 4% narrower in r²SCAN and 7 ± 2% in HSE06 than eight of this size (with standard errors). So the gap isn't converged in size, probably since a larger cell holds a deeper tail state. In r²SCAN those cells were 1.3 ± 0.8% denser, and their mean bonds 0.1 to 0.2% longer. For ten cells drawn at random across the films, r²SCAN in VASP (at 600 eV, with its own PAW datasets) gave gaps at Γ 1.2 to 2.7% narrower than our DFT code's, and pressures of 0.8 to 1.1 GPa, which our DFT code's stiffnesses turn into 0.8 to 1.2% more volume. With harder datasets, at 750 eV and Γ alone, one of them had −0.6 GPa.", "lab_check": "Against measured films, r²SCAN's densities of InGaZnO₄, In₂O₃ and Ga₂O₃ were 2.3% off and the peaks of six bond lengths 0.9% (root mean squares), within our bars of 5 and 2%. Ten measured gaps, of eight compositions from In:Ga:Zn 1:0:1 to Ga₂O₃, were compared with the nearest of ours. On average HSE06's were 21% too narrow, which misses our bar of 15%, r²SCAN's 56%, TASK's 25% and those of G₀W₀ on r²SCAN 6%, while HISS's were 8% too wide, DD-PBE0's 9% and DD-RSH-CAM's 34%. A measured gap is an extrapolated onset, which leaves out the tail states that set these. HSE06's changes with composition were off by 18% of the measured changes (0.14 eV), within our bar of 50%. With no bar set, for InGaZnO₄ and Ga₂O₃ the root of DD-PBE0's ε∞ was 3 to 5% under the refractive index at 620 to 980 nm, and that ε∞ with the ions' part was 1 and 10% over the static permittivity. The masses and edges weren't checked.", "cell": 6, "structure_in_r²SCAN": {"cube's_side_Å": 12.2209, "positions_Å": ["In 4.239 12.149 7.050", "In 5.916 2.793 2.345", "In 9.914 10.539 9.444", "In 4.921 11.690 0.314", "In 2.588 1.330 3.913", "In 9.704 0.724 6.226", "In 2.863 2.733 7.758", "In 10.796 8.188 3.320", "In 7.522 10.447 6.854", "In 4.944 8.536 1.280", "In 10.688 11.144 0.937", "In 10.225 6.420 9.247", "Zn 9.023 4.037 7.564", "Zn 11.626 2.899 7.321", "Zn 11.589 3.938 10.030", "Zn 7.716 10.045 11.830", "Zn 11.219 8.751 11.696", "Zn 8.585 4.132 11.338", "Zn 10.306 1.923 0.798", "Zn 2.618 7.566 3.400", "Zn 0.226 7.303 6.051", "Zn 6.684 12.173 9.596", "Zn 1.474 11.829 0.752", "Zn 6.914 5.173 9.300", "Zn 3.571 2.231 0.646", "Zn 5.106 9.943 9.309", "Zn 12.197 1.115 11.049", "Zn 0.276 8.771 8.998", "Zn 11.056 10.014 6.431", "Zn 8.069 2.711 4.790", "Zn 9.251 1.629 9.666", "Zn 6.668 2.204 7.644", "Zn 8.566 1.049 2.809", "Zn 0.228 11.468 3.583", "Zn 5.146 5.852 3.507", "Zn 4.650 9.160 5.493", "Zn 2.674 9.063 11.094", "Zn 5.438 7.635 10.525", "Zn 2.953 4.267 2.603", "Zn 6.669 10.203 2.925", "Zn 3.482 5.892 0.300", "Zn 1.170 4.104 4.952", "Zn 0.218 5.850 2.653", "Zn 1.898 9.816 5.932", "Zn 4.760 3.050 5.415", "Zn 7.086 5.129 5.823", "Zn 7.087 7.985 4.367", "Zn 6.074 0.204 4.716", "Zn 10.389 6.091 0.468", "Zn 3.742 5.798 9.175", "Zn 2.276 3.629 10.868", "Zn 8.394 7.811 1.611", "Zn 7.662 1.172 0.067", "Zn 0.313 3.795 0.998", "Zn 3.482 10.805 3.429", "Zn 1.204 8.573 1.275", "Zn 10.346 5.143 5.169", "Zn 9.113 10.622 3.902", "Zn 0.879 6.358 11.058", "Zn 3.166 8.369 7.793", "Zn 0.857 0.468 6.079", "Zn 5.907 7.295 7.266", "Zn 7.719 8.402 9.026", "Zn 5.647 2.693 10.675", "Zn 3.448 5.716 5.840", "Zn 11.367 2.541 3.751", "Zn 6.557 5.476 0.565", "Zn 9.093 4.481 2.579", "Zn 9.256 7.517 6.550", "Zn 3.148 0.565 10.135", "Zn 0.147 12.208 8.674", "Zn 1.158 5.239 7.873", "O 8.272 11.563 8.660", "O 7.555 11.805 3.547", "O 3.556 10.161 6.896", "O 4.177 7.440 6.402", "O 5.629 7.647 3.114", "O 0.634 7.767 2.978", "O 2.267 0.710 7.366", "O 11.657 10.425 8.247", "O 0.140 5.777 0.591", "O 3.139 4.864 7.654", "O 3.705 2.543 10.043", "O 7.111 4.271 7.612", "O 3.776 2.429 2.625", "O 6.394 9.770 4.950", "O 9.396 10.968 5.798", "O 10.783 3.337 1.999", "O 2.982 9.184 4.343", "O 0.448 3.039 11.381", "O 2.794 4.020 0.610", "O 10.245 3.187 8.786", "O 7.078 1.871 9.551", "O 0.938 3.332 8.423", "O 9.071 2.308 11.544", "O 6.786 11.778 11.590", "O 4.931 10.661 2.167", "O 5.280 4.896 5.204", "O 10.852 10.493 2.978", "O 0.362 10.121 0.591", "O 5.485 6.428 8.986", "O 0.505 1.176 4.254", "O 7.419 7.047 6.011", "O 10.035 5.760 7.092", "O 7.078 9.173 1.233", "O 10.367 7.967 1.092", "O 9.703 1.551 4.291", "O 11.932 0.643 0.726", "O 10.162 5.126 11.007", "O 9.670 10.195 11.564", "O 8.432 2.234 6.705", "O 11.529 3.604 5.485", "O 4.786 2.112 7.147", "O 5.612 1.778 0.403", "O 6.670 9.137 10.463", "O 10.729 8.371 9.840", "O 8.520 4.559 4.553", "O 2.719 2.950 5.372", "O 2.658 5.591 10.700", "O 5.219 6.813 0.009", "O 1.003 4.080 2.946", "O 8.214 6.597 9.387", "O 10.645 6.014 3.442", "O 8.721 8.658 3.469", "O 4.711 11.850 9.275", "O 4.143 9.823 11.949", "O 6.688 4.361 11.097", "O 1.249 8.375 7.349", "O 6.176 9.164 7.836", "O 5.394 4.739 1.936", "O 0.978 8.317 10.855", "O 1.335 0.065 10.150", "O 7.968 2.792 2.104", "O 6.216 2.170 4.359", "O 3.145 5.787 3.800", "O 3.101 0.469 0.024", "O 1.241 5.766 5.984", "O 10.899 8.238 5.534", "O 10.708 0.355 9.948", "O 0.393 10.845 5.457", "O 9.018 9.059 7.721", "O 11.521 0.951 7.144", "O 0.026 5.807 9.339", "O 9.142 0.299 1.159", "O 8.424 5.837 1.205", "O 6.344 12.175 6.636", "O 1.961 11.767 2.679", "O 3.763 8.483 9.591", "O 4.049 0.015 4.753", "O 2.916 7.627 1.327"], "greatest_shear_stress_from_being_held_cubic_GPa": 1.4}, "network_in_r²SCAN": {"percent_of_atoms_by_their_number_of_bonds": {"In": {"4": 8, "5": 42, "6": 50}, "Zn": {"3": 8, "4": 83, "5": 8}, "O": {"3": 10, "4": 88, "5": 1}}, "bonds'_quartiles_Å": {"In–O": [2.108, 2.148, 2.227], "Zn–O": [1.951, 1.986, 2.031]}, "percent_of_linked_polyhedra_that_share": {"a corner": 89, "an edge": 11, "a face": 0}, "radius_of_a_cell's_widest_void_to_the_nuclei_Å": 2.4, "Bragg_strength": 0.26, "percent_of_crystal-like_atoms": 5, "mean_Bader_charges_e": {"In": 1.91, "Zn": 1.28, "O": -1.28}}, "edge_states_in_HSE06": {"highest_filled": {"atoms_that_it_is_spread_over": 12, "percent_on": {"In": 1, "Zn": 19, "O": 80}}, "lowest_empty": {"atoms_that_it_is_spread_over": 139, "percent_on": {"In": 12, "Zn": 43, "O": 45}}}, "warnings_on_these_values": ["permittivities: soft_polar_mode"], "values": {"gap, in eV": {"r²SCAN": 0.99, "TASK": 1.86, "HSE06": 2.12, "HISS": 3.03, "DD-PBE0": 2.84, "DD-RSH-CAM": 3.7, "G₀W₀ on r²SCAN": 2.45}, "valence edge against a reference at the O atoms, in eV": {"r²SCAN": -10.06, "TASK": -10.56, "HSE06": -10.92, "HISS": -11.95, "DD-PBE0": -11.34, "DD-RSH-CAM": -12.26}, "conduction edge against a reference at the O atoms, in eV": {"r²SCAN": -9.06, "TASK": -8.69, "HSE06": -8.79, "HISS": -8.91, "DD-PBE0": -8.51, "DD-RSH-CAM": -8.55}, "electron's effective mass, in m₀": {"r²SCAN": 0.191, "TASK": 0.253, "HSE06": 0.234}, "optical permittivity ε∞": {"r²SCAN": 4.57, "DD-PBE0": 3.99}, "ions' part of the static permittivity": {"r²SCAN": 10.2}, "density, in g/cm³": {"r²SCAN": 5.96}, "mean In–O bond, in Å": {"r²SCAN": 2.178}, "mean Zn–O bond, in Å": {"r²SCAN": 1.997}, "mean number of bonds of In": {"r²SCAN": 5.42}, "mean number of bonds of Zn": {"r²SCAN": 4.0}, "mean number of bonds of O": {"r²SCAN": 3.91}}, "ageing_in_r²SCAN": {"trials": 434, "of_which_lowered_the_cell": 3, "lower_forms_taken": 3, "each_cell's_fall_in_energy_eV": [0.56], "like_trials_afterwards_at_random_sites": 24, "falls_of_over_0.04_eV_in_those": []}, "note_on_the_runs": "A run of the ageing, or of its test, holds dozens to hundreds of relaxations, of which only the longest gives the steps and atoms below. A figure in a warning there is one run's.", "run_times": ["anneals by molecular dynamics, and relaxations with a learned potential, and not DFT, 3 runs (150 atoms): 100 to 1,081 s each on one shared H100.", "r²SCAN relaxation of the atoms and the volume, in our DFT code, 2 runs (150 atoms): 11 to 12 s each on one H200.", "r²SCAN relaxations that age the cell, in our DFT code (151 atoms): 1,130 s on one H200.", "permittivities by perturbation theory, in r²SCAN and then DD-PBE0, in our DFT code (150 atoms): 119 s on one H200.", "single points in r²SCAN, TASK, HSE06, HISS, DD-PBE0, DD-RSH-CAM, with the search for lower states, in our DFT code (150 atoms): 157 s on one H200.", "G₀W₀ on r²SCAN, in our DFT code (150 atoms): 32 s on one H200.", "effective masses by perturbation theory, in r²SCAN, TASK and HSE06, in our DFT code (150 atoms): 18 s on one H200.", "r²SCAN relaxations that test the cell's ageing, in our DFT code (149 atoms): 96 s on one H200."]}